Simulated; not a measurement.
{"film": "amorphous In–Ga–Zn oxide (In:Ga:Zn = 1:2:1)", "defect": "an oxygen vacancy", "method": "Plane-wave PAW DFT in VASP 6.6.1, with the potentials In_d, Ga_d_GW, Zn, O and H, at 450 eV, in a periodic amorphous cell of about 72 metal atoms, made self-consistent at the one k-point (¼, ¼, ¼). Each run begins with a rough one in PBEsol, which in a charged cell gives a BRMIX warning, as it starts from neutral atoms. Every run is a single point at a structure that r²SCAN relaxed in our DFT code, in a cell that a learned potential had quenched. A defect's structure is a minimum from a search about one site. It needn't be the lowest there, nor its charge the stable one. The cell has one defect for about 100 O, and a uniform background cancels any charge. Its O are matched to the perfect film's by the least movement, which also names any vacant site, and a distance from the defect is from the nearest of that site and its H. r²SCAN and LAK are meta-GGAs, and HSE06 is a screened hybrid. A shift is a core electron's binding energy, as XPS sees it, less its element's mean in the perfect cell. An initial-state shift has no hole, and is that of the depth of r²SCAN's 1s level, for the metals too. A shift with the hole comes from the cost in total energy of taking an electron from one atom's O 1s, In 3d, Ga 2p or Zn 2p shell and out of the cell, while the valence electrons relax, without spin, and the atoms and the other core electrons are held. That cost less the 1s level's depth is set against its mean over eight O, or two atoms of that metal, drawn at random from the perfect cell, and the difference is added to the initial-state shift. A defect's cell is aligned with the perfect one on the levels of the half of the atoms that lie furthest from the defect. The atoms described are any hydroxyl's O, the nearest metal to any H on metal and, where electrons are trapped, the nearby metal or pair of metals whose spheres gain most s electrons in r²SCAN. Beside an H, those must also match the metals that hold the electrons in our DFT code. If that leaves no O or no metal, the most changed one is added, which is that within 4 Å whose 1s level the defect moves most, up or down. In, Ga and Zn count as bonded to O within 2.65, 2.35 and 2.5 Å, and to H within 2.45, 2.2 and 2.25, and H to O within 1.3.", "film's_making": "The film is modelled by 8 cubic, periodic and stoichiometric cells of 171 atoms, with no surface and no hydrogen of their own. A learned potential cooled each from a melt, at 10 K/ps from 1,900 to 700 K, at no pressure. r²SCAN relaxed the cells to zero pressure, though a cube keeps a shear stress of about 1 GPa, and aged them: it put a vacancy (neutral, and +2) or a proton at each O, or a hydride beside each metal atom, relaxed, undid that and relaxed again, and kept any form that was over 0.04 eV lower with no O–O or metal–metal bond. A wider search can still find lower ones. A sputtered or ALD film isn't made so, and its structure may differ.", "known_errors": "An initial-state shift can have the wrong sign beside a defect: in our first 450 or so defects, r²SCAN's hole added 0.4 to 1.0 eV at a hydroxyl, and took 0.3 to 1.0 eV from a metal with trapped electrons, 0.2 ± 0.1 from a hydride's metal and 0.1 ± 0.2 from an O beside a vacancy. Beside a charged defect that was alone, with no free carriers, the shifts would be roughly 0.2 eV higher for each positive charge and lower for each negative one, which can be 100% of them, and that isn't added. The few drawn atoms leave the zero of the shifts with a hole unsure by about 0.04 eV, or 8% of a shift of 0.5 eV. In five defects' cells, a cutoff of 600 eV or four k-points moved r²SCAN's shifts by at most 0.01 eV, or 2% of their mean size. Between gases, such shifts were within about 5% of those of PySCF with all electrons, though each metal had only two or three gases. No larger cell was tried, and no second code has repeated a film.", "lab_check": "Against hydroxyls' measured O 1s shifts in eight crystalline hydroxides and oxyhydroxides, r²SCAN's were 14% (0.16 eV) off on average, mostly too small, which passes our bar of 25%. LAK's and HSE06's were 12% off. In amorphous InGaZnO₄, ZnGa₂O₄ and ZnAl₂O₄, seven separations of O 1s from a metal's line, less the same in that metal's own oxide, were 92% (0.23 eV) off in r²SCAN, which misses that bar, though the sources themselves scatter by 0.1 to 0.3 eV. The shifts of metal–metal bonds in GaSe and InSe had the right sign and were 33% too small, but are too few for a test. No shift at a vacancy or a hydride was checked.", "series": "XPS shifts: oxygen vacancies in amorphous In–Ga–Zn oxide (In:Ga:Zn = 1:2:1)", "cell": {"name": "cell 3, site 106", "atoms_with_no_defect": "In18 Ga36 Zn18 O99", "side_Å": 12.83, "film's_density_g/cm³": 5.66}, "charge": "+2", "metals_about_the_vacant_site_in_the_perfect_film": "In2Ga", "atoms_within_4_Å_of_the_defect_or_described_below,_by_their_numbers_in_this_cell,_xyz_in_Å": "the vacant site: 0.00 0.00 0.00; In 4: 1.70 1.64 0.22; O 106: -2.20 -0.03 1.43; Ga 22: -0.88 -0.78 2.37; O 169: 2.11 0.08 1.60; O 73: 0.28 -2.05 1.69; Ga 42: 1.96 -1.66 1.03; O 102: 1.72 1.19 -1.88; O 120: -2.31 0.49 -1.64; O 126: 0.22 2.88 -0.43; In 12: -1.28 -1.20 -2.43; O 77: 2.66 -1.34 -0.69; Ga 35: 2.09 -0.58 -2.30; In 14: -1.81 2.48 -1.26; O 72: -2.38 -2.17 -0.97; O 154: 0.67 -1.44 -3.00; O 125: -0.11 0.47 3.39; In 2: -3.50 -0.59 -0.10; O 138: -2.28 2.77 0.86; O 151: 1.86 2.48 2.22; Ga 46: 1.67 0.97 3.38", "atoms": [{"line": "O 1s of atom 73", "is": "the most changed O within 4 Å", "neighbours_(and_how_many_O_each_metal_has)": "Ga at 1.85 Å (4 O), Ga at 1.85 Å (4 O), Ga at 2.04 Å (6 O)", "from_the_defect_Å": 2.68, "in_the_perfect_film": "Ga at 1.85 Å (4 O), Ga at 1.86 Å (4 O), Ga at 2.01 Å (6 O)", "moved_from_there_Å": 0.15, "initial-state_shift_in_r²SCAN_eV": 0.47, "of_which_the_change_from_the_perfect_film_eV": 0.46, "shift_with_the_hole_eV": {"r²SCAN": 0.62, "LAK": 0.65, "HSE06": 0.64}}, {"line": "In 3d of atom 4", "is": "the most changed metal within 4 Å", "neighbours": "O at 2.04, 2.07, 2.12, 2.15 and 2.18 Å; nearest metal In at 3.14 Å", "from_the_defect_Å": 2.37, "in_the_perfect_film": "O at 2.09, 2.13, 2.15, 2.19, 2.22 and 2.28 Å; nearest metal In at 3.17 Å", "moved_from_there_Å": 0.21, "initial-state_shift_in_r²SCAN_eV": -0.07, "of_which_the_change_from_the_perfect_film_eV": 0.39, "shift_with_the_hole_eV": {"r²SCAN": 0.0, "LAK": -0.03, "HSE06": 0.02}}], "other_atoms_within_4_Å": {"columns": "the atom (and its neighbours), its distance from the defect in Å, its initial-state shift in r²SCAN, and the change in that from the perfect film, in eV", "rows": ["O 106 (InGa2, was InGa2Zn) 2.62 -0.07 -0.14", "Ga 22 (4 O) 2.64 -0.05 0.21", "O 169 (InGa2) 2.65 0.00 0.38", "Ga 42 (4 O) 2.77 0.45 0.21", "O 102 (InGa2) 2.81 0.27 0.37", "O 120 (In4) 2.88 0.04 0.06", "O 126 (In2Ga) 2.92 -0.10 0.18", "In 12 (5 O) 3.00 0.22 0.20", "O 77 (Ga2Zn) 3.06 0.51 0.20", "Ga 35 (4 O) 3.16 -0.12 0.10", "In 14 (6 O) 3.32 -0.28 -0.12", "O 72 (In3Zn) 3.37 -0.28 0.07", "O 154 (InGaZn) 3.40 0.02 0.17", "O 125 (InGa2) 3.43 -0.09 0.26", "In 2 (6 O) 3.55 -0.29 -0.04", "O 138 (In2Ga) 3.70 -0.51 -0.14", "O 151 (In2GaZn) 3.81 -0.08 0.18", "Ga 46 (5 O) 3.89 -0.13 0.14"]}, "initial-state_shifts_in_r²SCAN_of_the_cell's_98_O": {"mean_change_from_the_perfect_film_of_the_12_within_4_Å_eV": 0.17, "greatest_eV": {"here": 0.86, "at_the_same_sites_in_the_perfect_film": 0.86}, "number_over_+0.8_eV": {"here": 3, "at_the_same_sites_in_the_perfect_film": 1}}, "rough_addition_to_the_shifts_beside_the_defect_if_it_were_alone,_with_no_background_or_free_carriers,_as_a_point_charge_in_the_film's_calculated_static_permittivity_eV": 0.43, "mean_seconds_for_one_hole_on_16_vCPUs,_with_the_last_two_starting_from_r²SCAN's_orbitals": {"the start in PBEsol": 215, "r²SCAN": 363, "LAK": 382, "HSE06": 2622}, "run_times": ["r²SCAN ground state, with core levels and field gradients, in VASP, 2 runs (170 to 171 atoms): 494 to 829 s each on 16 vCPUs (AMD EPYC, Intel Xeon).", "single points with a core hole in r²SCAN, then LAK, then HSE06, in VASP, 2 runs (170 atoms): 2,743 to 4,422 s each on 16 vCPUs (AMD EPYC).", "LAK ground state, with core levels and field gradients, in VASP (170 atoms): 1,085 s on 16 vCPUs (AMD EPYC).", "HSE06 ground state, with core levels and field gradients, in VASP (170 atoms): 3,528 s on 16 vCPUs (AMD EPYC)."]}